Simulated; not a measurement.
{"property": "migration barrier, by several methods", "host": "ZnTe", "host_structure": "zinc-blende", "defect": "interstitial F", "charge": -1, "unpaired_electrons": 0, "definition": "The highest point of the lowest path that was found on which the guest can travel without end in at least one direction, counted from the defect's lowest form (a form is a relaxed local minimum), at a fixed charge and spin. As for diffusion in equilibrium, the path needn't pass through that form, though a guest that starts there has to get out of it first. The guest may take a host atom's site while that atom stays beside it (within 3.3 Å for the lowest form, unless the path has a lower one, and about 4.7 Å on the way, or 0.3 Å more in the larger cell). It leaves out the energy to form the defect, and any trapping at others. That path is r²SCAN's, for travel in all three dimensions. A rough first look in r²SCAN tried the charges +1 and −1. This one was taken as the lowest of those over part of the gap. It needn't be the stable one at a given Fermi level.", "in_every_method": "The structures are r²SCAN's, in fixed supercells on the host's r²SCAN lattice, and the other methods' values are at those. A method shares the doubts of those that it builds on. There is no zero-point, thermal or spin–orbit term, and the two functionals have no added dispersion term. The values are for supercells with no spin polarisation, and a state with opposite moments on two parts of the defect can be lower. A charged cell has a uniform background, and no correction, which would nearly cancel in a barrier.", "check_against_measurements": "Only the two functionals were set against measurements of anything like this defect. The search can miss a lower form or path, which no later method would mend, and a measured barrier can include trapping or be along a harder direction.", "methods": [{"method": "r²SCAN", "program": "dft", "how": "Plane-wave PAW DFT, on the host's r²SCAN lattice, with the supercell fixed and all atoms free. Forms were relaxed from many starts and joined by climbing-image elastic bands, in r²SCAN at 420 eV, in 64 sites with 2×2×2 k-points. The search then went on from its low forms and hops in 128 sites with one mean-value k-point. In all it took 41 relaxations and 25 bands in r²SCAN. r²SCAN's barrier is from single points on the deciding structures, at 520 eV with 2×2×2 k-points. Those runs were made earlier, and aren't among the times below.", "known_error": "It missed 10 loosely measured barriers of interstitials, most in nitrides, by 0.43 eV on average (at worst 1.15 too low).", "barrier_eV": 0.95}, {"method": "HSE06", "program": "dft", "how": "r²SCAN's value, plus the change from r²SCAN to HSE06 in self-consistent single points, in 64 sites at 520 eV with 2×2×2 k-points.", "known_error": "With its own structures it did about as well as r²SCAN on those.", "barrier_eV": 0.89}, {"method": "RPA+ on r²SCAN's orbitals", "program": "dft", "how": "r²SCAN's value, plus the change from r²SCAN to exact exchange with random-phase correlation and a local short-range correction, evaluated once on r²SCAN's orbitals. That is for the whole cell of 64 sites at 500 eV, without the cores' correlation, at the one k-point (½, ½, 0).", "known_error": "It wasn't checked on this sort of defect, and was no nearer than r²SCAN to other guests' measured barriers. Another k-point moved its change by up to 0.24 eV in a test with a small gap, and by 0.03 or less in four others.", "barrier_eV": 0.96, "each_run_with_its_scf": ["42.5 minutes on 32 vCPUs, with 30 GiB", "40.0 minutes on 32 vCPUs, with 30 GiB"]}, {"method": "RPA+ on HSE06's orbitals", "program": "dft", "how": "HSE06's value, plus the change from HSE06 to exact exchange with random-phase correlation and a local short-range correction, evaluated once on HSE06's orbitals. That is for the whole cell of 64 sites at 500 eV, without the cores' correlation, at the one k-point (½, ½, 0).", "known_error": "It wasn't checked on this sort of defect, and was no nearer than r²SCAN to other guests' measured barriers. Other k-points moved its change by up to 0.05 eV in five hops in Si and Ge.", "barrier_eV": 0.96, "each_run_with_its_scf": ["49.5 minutes on 32 vCPUs, with 38 GiB", "61.4 minutes on 32 vCPUs, with 38 GiB"]}, {"method": "CCSD(T) embedded in RPA+", "program": "dft", "how": "The value in RPA+ on HSE06's orbitals, plus the change when coupled cluster with singles, doubles and perturbative triples replaces it for 38 electrons on and around 1 F and 3 Zn, in the same cell and at the same k-point. It keeps about 8 to 11 virtual natural orbitals for each occupied one, with an MP2 correction for more. The rest of the crystal stays in RPA+.", "known_error": "It wasn't checked on this sort of defect, and was no nearer than r²SCAN to other guests' measured barriers. A larger region or more virtual orbitals moved it by up to 0.03 eV in five simple closed-shell hops.", "barrier_eV": 0.96, "each_run_with_its_scf_and_rpa": ["103.3 minutes on 32 vCPUs, with 38 GiB", "70.4 minutes on 32 vCPUs, with 39 GiB"]}], "warnings_in_those_runs": {"correlation_precision": "With these settings, the correlated method runs partly below double precision."}, "structures": {"about": "r²SCAN's places in the smaller cell, in Å, of the atoms near the change, at the minimum and then at the saddle, where like atoms are paired by nearness. The saddle needn't lie beside the minimum, so the arrows needn't show a single hop, and an atom's periodic image may be nearer to the guest than the place that is shown. A star marks CCSD(T)'s region.", "unit_cell_ang": [[6.114, 0.0, 0.0], [0.0, 6.114, 0.0], [0.0, 0.0, 6.114]], "supercell_ang": [[0.0, 0.0, 12.228], [12.228, 0.0, 0.0], [0.0, 12.228, 0.0]], "atoms": ["F* 0.00 0.00 0.00 → 1.42 0.83 1.43", "Zn* 1.21 -1.36 1.22 → 1.42 -1.18 1.43", "Zn* 1.21 1.22 -1.37 → 1.50 1.39 -1.58", "Zn* -1.41 1.25 1.25 → -1.60 1.39 1.51", "Te -0.10 -0.09 3.11 → -0.35 -0.19 3.20", "Te 3.11 -0.09 -0.09 → 3.19 -0.19 -0.34", "Zn -1.62 -1.61 -1.61 → -1.62 -1.62 -1.61", "Te -0.10 3.11 -0.09 → -0.10 2.91 -0.09", "Te 2.96 2.97 2.96 → 2.94 2.91 2.95", "Zn 4.54 1.46 1.45 → 4.44 1.39 1.36", "Zn 1.45 1.47 4.55 → 1.35 1.39 4.45", "Te -0.13 -3.21 -0.12 → -0.05 -3.03 -0.04", "Te -3.22 -0.11 -0.12 → -3.16 -0.09 -0.08", "Te -0.13 -0.12 -3.22 → -0.09 -0.09 -3.15"]}, "run_times": ["r²SCAN single point, in the DFT code, 2 runs (65 atoms): 35 to 37 s each on 16 vCPUs (AMD EPYC).", "HSE06 single point, in the DFT code, 2 runs (65 atoms): 264 to 269 s each on 16 vCPUs (AMD EPYC).", "RPA+ single point on r²SCAN's orbitals, in the DFT code, 2 runs (65 atoms): 2,403 to 2,552 s each on 32 vCPUs (AMD EPYC).", "RPA+ single point on HSE06's orbitals, in the DFT code, 2 runs (65 atoms): 2,970 to 3,689 s each on 32 vCPUs (AMD EPYC).", "CCSD(T) within RPA+ single point on HSE06's orbitals, in the DFT code, 2 runs (65 atoms): 4,226 to 6,200 s each on 32 vCPUs (AMD EPYC)."]}